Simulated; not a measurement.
{"formula": "Ba2ICl3", "space_group": "P-4m2", "property": "Bader charges", "method": {"name": "r²SCAN+rVV10, with Bader's analysis of the density", "program": "our DFT code", "known_error": "In our tests on over 100 crystals, our DFT code's and VASP's mean charges of an element differed by 0.01 e in the median, and by about 0.3 e at most, in perchlorates, where our DFT code's match a calculation with all the electrons."}, "notes": ["A Bader charge is not an oxidation state: in a salt it's usually smaller, and in an alloy it also counts how the atoms share the space.", "Our own script averages the atoms' charges, and gives any maximum of the density on a bond between two like atoms of a non-metal or metalloid to those atoms.", "The values leave out spin–orbit coupling.", "The remaining notes are on the crystal's structure and ground state.", "The gap of a halide in r²SCAN+rVV10 is typically 25 to 35% too narrow, by our tests.", "With spin–orbit coupling a gap in r²SCAN+rVV10 is usually too narrow, so it needn't be nearer the real one than the gap without."], "values": {"mean_charges_e": {"Ba": 1.6, "I": -0.71, "Cl": -0.83}, "mean_basin_volumes_Å3": {"Ba": 27.5, "I": 47.4, "Cl": 34.8}}, "structure": {"cell": {"a": 5.344, "c": 7.579}, "sites": [["Ba", "2g", 0, 0.5, 0.2703], ["I", "1a", 0, 0, 0], ["Cl", "1b", 0.5, 0.5, 0], ["Cl", "1c", 0.5, 0.5, 0.5], ["Cl", "1d", 0, 0, 0.5]], "relaxed_in": "r²SCAN+rVV10", "starting_structure": "a calculated one from the Open Quantum Materials Database"}, "ground_state": {"method": "r²SCAN+rVV10", "program": "our DFT code", "energy_above_hull_meV_per_atom": 106, "magnetic_order": "none"}, "notes_on_the_results": {"notes": ["The basins leave out 5% of the cell, where the density is under 0.001 electrons per bohr³."]}, "run_times": {"this_property": ["Our DFT code, r²SCAN+rVV10 single point with Bader charges (6 atoms, 245 k-points): 18 s on 4 vCPUs (Intel Xeon)."]}}